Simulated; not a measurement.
{"material": "amorphous La₂Hf₂O₇", "defect": "H in place of O", "method": "These results are calculated by density functional theory, in the hybrid HSE06 unless a key names another functional. The film is modelled by 6 periodic cells, with no surface, which were chosen from 8 for a low energy and a wide gap. First the learned potential PET-MAD-S 1.6 quenched them from the melt at about 80 K/ps, with springs to keep hot anions from pairing. r²SCAN then aged each by keeping whichever of over 100 local disturbances lowered it, and r²SCAN+rVV10 relaxed it to zero stress. Plain r²SCAN then relaxed its atoms once more. Each site is a random O atom of a cell. The film only relaxes about the defect, and isn't melted or annealed with it, so an impurity that was there during growth may be bonded otherwise. Our plane-wave PAW DFT code relaxed each charge at fixed volume and spin, first in r²SCAN (500 eV) from distorted starts and from the neighbouring charges' structures, and then in HSE06 (450 eV) from the best of those, at Γ. Spin–orbit coupling and zero-point motion are left out. Charged cells have Kumagai and Oba's correction, and vertical levels that of Gake et al., both in our own code, with the film's dielectric constants from perturbation theory in r²SCAN, at Γ in one to three of its cells.", "known_error": "In our tests, mostly on vacancies, H and main-group guests in oxides and nitrides, a site's thermodynamic level in HSE06 moved by 0.05 eV in VASP at the same structures (root mean square), by 0.2 in a cell four times as large, and by 0.2 with 60% more starts, which moved a mean of six sites by 0.1. Most hardly moved, and a few by 1 eV or more. Those starts moved HSE06's vertical levels by 0.4 eV, and formation energies in both HSE06 and r²SCAN by 0.2, apart from two sites in Si₃N₄. Where we compared them, HSE06's gaps of such cells lay from about 1.5 eV under measured ones (SiO₂ and AlN) to about 1 over (Nb₂O₅), so whether a level near an edge is in a real film's gap isn't settled.", "check_against_measurements": "In HSE06, eleven vertical levels in amorphous oxides were 0.9 eV from measured absorption, photoemission and detrapping energies (root mean square), which misses our bar of 0.6, though an absorption also has the attraction that these leave out. The error in a change was 1.2 eV, against 2.1 for predicting none. HSE06's thermodynamic levels in two silicate glasses failed against redox potentials in melts: under 80% of pairs were in order, and changes were worse than predicting none. A melt compensates each charge and these cells don't, and the errors follow the defect's charge, by about 1 eV for each unit.", "definitions": "A level is the Fermi level at which two relaxed charges are equal in energy, whatever barrier lies between them. A vertical level keeps the atoms of its first charge, and has no attraction between electron and hole. Each method's edges are its own highest filled and lowest empty levels of the same cell with nothing added. They can be tail states, and they and the film's own traps can lie on the miscoordinated atoms that a fast quench leaves. U is the level at which a charge gains an electron less that at which it loses one. It is given only at sites where every carrier is on or beside the defect, so its mean needn't be the difference of the mean levels. A carrier counts as spread if under about half of it lies in a sphere of 15 atoms' volume. So small a cell can't hold a shallow, hydrogen-like state. A state with no unpaired electron is spin-restricted. Each method has its own state of each charge, which is the lowest that it found, except that one with a spread carrier has to be 0.7 eV lower to count, and one with a carrier trapped elsewhere 0.5 eV. Charges that weren't tried can be lower, as the film itself can trap further carriers. A bond is any contact within 0.45 Å of the covalent radii's sum that no third atom bridges at over 80°. Formation energies have the Fermi level at the method's own valence edge, and exchange atoms with H₂ molecules and O₂ molecules. They leave out what the glass itself gained, where undoing the defect shows a gain. An atom's spin or share is that in its Voronoi cell.", "charges_tried": ["+1", "0", "−1"], "site": "5 of 6", "place_angstrom": [5.02, 3.19, 9.2], "bonds_of_the_O_that_was_there_in_r2scan": "Hf at 2.14, Hf at 2.15, Hf at 2.19, Hf at 2.43 Å", "the_host_cells_atoms_by_number_of_bonds_in_r2scan": {"Hf": {"5": 2, "6": 14, "7": 4}, "La": {"5": 2, "6": 7, "7": 5, "8": 5, "9": 1}, "O": {"3": 24, "4": 44, "5": 2}}, "structure_before_relaxing_made_from_the_r2scan_host": {"lattice_angstrom": [[11.899, -0.365, -0.231], [-0.368, 11.691, 0.046], [-0.236, 0.042, 11.936]], "positions_angstrom": {"Hf1": [4.36, 4.83, 10.42], "Hf2": [-0.36, 4.42, 7.81], "Hf3": [10.73, 1.44, 4.86], "Hf4": [8.72, 1.17, 11.61], "Hf5": [6.65, 6.74, 0.29], "Hf6": [11.74, 10.72, 6.38], "Hf7": [5.4, 2.03, 7.09], "Hf8": [2.79, 7.73, 11.57], "Hf9": [5.61, 8.45, 5.95], "Hf10": [6.0, 10.25, 0.56], "Hf11": [6.5, 5.55, 7.18], "Hf12": [2.76, 11.02, 0.64], "Hf13": [8.7, 8.66, 7.18], "Hf14": [7.12, 3.21, 9.58], "Hf15": [0.74, 11.74, 2.92], "Hf16": [0.23, 8.79, 0.29], "Hf17": [10.09, 6.16, 1.78], "Hf18": [4.62, 1.49, 10.52], "Hf19": [5.5, 7.94, 9.35], "Hf20": [1.85, 5.92, 2.36], "La21": [-0.14, 8.06, 8.84], "La22": [0.71, 4.79, 11.11], "La23": [3.4, 2.8, 1.83], "La24": [7.31, 3.71, 1.19], "La25": [11.99, 7.3, 4.8], "La26": [2.93, 6.33, 7.58], "La27": [9.12, 5.72, 10.31], "La28": [10.98, 2.93, 1.85], "La29": [7.02, 1.03, 3.57], "La30": [3.44, -0.05, 5.24], "La31": [1.87, 1.81, 8.21], "La32": [3.19, 10.28, 8.99], "La33": [7.8, 8.74, 3.3], "La34": [9.36, 0.71, 7.9], "La35": [5.45, 5.25, 4.05], "La36": [9.36, 4.45, 4.96], "La37": [8.66, 9.44, 10.55], "La38": [0.07, 0.48, 10.92], "La39": [1.88, 3.38, 5.0], "La40": [3.7, 8.69, 3.12], "O41": [1.29, 7.78, 7.06], "O42": [9.64, 0.12, 10.1], "O43": [6.62, 1.69, 10.95], "O44": [0.68, 1.42, 6.04], "O45": [7.0, 8.5, 1.05], "O46": [8.78, 3.09, 10.68], "O47": [7.85, 4.75, 8.45], "O48": [10.32, 2.72, 6.73], "O49": [5.09, 5.92, 8.73], "O50": [0.65, 10.6, 4.66], "O51": [2.71, 0.61, 10.42], "O52": [10.71, 8.88, 6.57], "O53": [8.85, 2.06, 4.51], "O54": [3.42, 2.11, 6.47], "O55": [6.28, 10.62, 2.55], "O56": [11.52, 3.2, 4.21], "O57": [5.49, 9.63, 10.47], "O58": [7.5, 9.18, 5.56], "O59": [4.84, 6.54, 6.11], "O60": [4.14, 9.15, 0.79], "O61": [2.59, 5.08, 9.62], "O62": [9.22, 4.46, 2.61], "O63": [2.23, 7.07, 4.05], "O64": [4.69, 6.82, 11.15], "O65": [7.81, 10.96, 0.09], "O66": [1.83, 11.06, 7.26], "O67": [4.22, 9.64, 5.16], "O68": [-0.05, 6.1, 2.98], "O69": [11.06, 9.44, 10.42], "O70": [7.27, 1.94, 8.03], "O71": [8.5, 1.77, 1.54], "O72": [8.41, 5.88, 0.6], "O73": [2.38, 1.5, 3.67], "O74": [8.27, 10.13, 8.27], "O75": [9.85, 11.44, 5.93], "O76": [7.48, 5.72, 5.44], "O77": [6.91, 7.59, 7.59], "O78": [1.32, 3.99, 1.63], "O79": [6.42, 4.71, 10.98], "O80": [11.2, 5.35, 9.08], "O81": [2.66, 5.85, 12.44], "O82": [10.92, 1.37, 0.15], "O83": [7.24, 7.44, 10.39], "O84": [5.66, 3.89, 6.37], "O85": [4.77, 9.0, 7.75], "O86": [11.01, 5.53, 6.2], "O87": [10.32, 7.76, 0.46], "O88": [5.79, 7.75, 3.93], "O89": [1.85, 9.72, 11.23], "O90": [11.32, 0.68, 3.07], "O91": [0.34, 10.52, 1.32], "O92": [1.78, 7.91, 1.48], "O93": [3.21, 4.65, 3.4], "O94": [5.77, 2.87, 2.82], "O95": [1.49, 4.3, 7.12], "O96": [9.46, 7.66, 8.78], "O97": [2.02, 0.97, 1.05], "O98": [0.25, 3.07, 9.37], "O99": [-0.05, 0.22, 8.43], "O100": [5.94, 5.64, 1.81], "O101": [0.79, 7.34, 10.96], "O102": [4.95, 0.15, 0.26], "O103": [3.96, 3.14, 11.55], "O104": [9.7, 7.32, 3.42], "O105": [10.92, 4.94, 0.22], "O106": [3.21, 7.97, 9.54], "O107": [2.75, 10.79, 2.68], "O108": [4.66, 0.71, 8.61], "O109": [5.71, 0.85, 5.55], "H110": [5.02, 3.19, 9.2]}}, "gap_in_hse06_ev": 5.45, "gap_in_r2scan_ev": 4.37, "levels": [{"charges": "+1/0", "above_valence_edge_in_hse06_ev": 4.67, "below_conduction_edge_in_hse06_ev": 0.78, "above_valence_edge_in_r2scan_ev": 3.86}, {"charges": "0/−1", "above_valence_edge_in_hse06_ev": 4.05, "below_conduction_edge_in_hse06_ev": 1.4, "above_valence_edge_in_r2scan_ev": 3.38}, {"charges": "+1/−1", "above_valence_edge_in_hse06_ev": 4.36, "below_conduction_edge_in_hse06_ev": 1.09, "above_valence_edge_in_r2scan_ev": 3.62}], "vertical_levels": [{"from_charge": "0", "to_charge": "+1", "above_valence_edge_in_hse06_ev": 3.62, "below_conduction_edge_in_hse06_ev": 1.83}, {"from_charge": "−1", "to_charge": "0", "above_valence_edge_in_hse06_ev": 2.8, "below_conduction_edge_in_hse06_ev": 2.65}], "u_by_charge_in_hse06_ev": {"0": -0.62}, "states_in_hse06": [{"charge": "+1", "unpaired_electrons": 0, "lowest_of_the_charges_tried_at_fermi_levels": "below 4.36 eV", "formation_energy_in_hse06_ev": 1.17, "formation_energy_in_r2scan_ev": 2.13, "correction_included_in_hse06_ev": 0.03, "bonds_of_the_added_H": "Hf at 2.08, Hf at 2.17, Hf at 2.32 Å", "unpaired_electrons_tried_in_either_method": [0], "starts": {"HSE06": 1, "r²SCAN": 8}, "largest_force_ev_per_angstrom": 0.021, "relaxed_positions_of_atoms_that_moved_over_0.15_angstrom": {"Hf1": [4.25, 4.97, 10.66], "La26": [2.97, 6.18, 7.62], "O41": [1.28, 7.58, 7.04], "O61": [2.67, 4.81, 9.52], "O64": [4.76, 6.97, 11.19], "O76": [7.38, 5.5, 5.44], "O81": [2.8, 5.75, 12.16], "O84": [5.45, 3.92, 6.61], "O91": [0.48, 10.44, 1.32], "O92": [1.86, 7.79, 1.4], "O108": [4.54, 0.91, 8.66], "H110": [5.04, 3.2, 9.39]}}, {"charge": "0", "unpaired_electrons": 1, "carriers": "on or beside the defect", "formation_energy_in_hse06_ev": 5.85, "formation_energy_in_r2scan_ev": 5.98, "bonds_of_the_added_H": "Hf at 2.07, Hf at 2.12, Hf at 2.28 Å", "atoms_with_most_spin": [{"atom": "Hf18", "spin": 0.33, "from_the_added_atom_angstrom": 2.1, "bonds": "O at 2.05, H at 2.07, O at 2.07, O at 2.12, O at 2.13, O at 2.17 Å"}, {"atom": "H110", "spin": 0.16}, {"atom": "La31", "spin": 0.14, "from_the_added_atom_angstrom": 3.6, "bonds": "O at 2.35, O at 2.38, O at 2.54, O at 2.60, O at 2.66, O at 2.69, O at 2.78, O at 2.90 Å"}], "other_minima": [{"uncorrected_energy_over_this_in_hse06_ev": 0.15, "unpaired_electrons": 1}], "unpaired_electrons_tried_in_either_method": [1], "starts": {"HSE06": 2, "r²SCAN": 9}, "largest_force_ev_per_angstrom": 0.044, "relaxed_positions_of_atoms_that_moved_over_0.15_angstrom": {"Hf1": [4.26, 4.94, 10.65], "O41": [1.27, 7.63, 7.06], "O76": [7.39, 5.51, 5.43], "O81": [2.76, 5.78, 12.29], "O84": [5.47, 3.89, 6.6], "O103": [4.12, 3.2, 11.72], "H110": [5.01, 3.2, 9.37]}}, {"charge": "−1", "unpaired_electrons": 0, "carriers": "on or beside the defect", "lowest_of_the_charges_tried_at_fermi_levels": "above 4.36 eV", "formation_energy_in_hse06_ev": 9.9, "formation_energy_in_r2scan_ev": 9.36, "correction_included_in_hse06_ev": 0.11, "bonds_of_the_added_H": "Hf at 1.99, Hf at 2.12, La at 2.37 Å", "other_minima": [{"uncorrected_energy_over_this_in_hse06_ev": 1.03, "unpaired_electrons": 2, "carriers": "some trapped elsewhere in the film"}], "unpaired_electrons_tried_in_either_method": [0, 2], "starts": {"HSE06": 2, "r²SCAN": 15}, "largest_force_ev_per_angstrom": 0.028, "relaxed_positions_of_atoms_that_moved_over_0.15_angstrom": {"Hf1": [4.43, 4.71, 10.34], "O46": [8.76, 3.13, 10.82], "O61": [2.61, 5.31, 9.75], "O103": [4.32, 3.22, 11.79], "H110": [3.49, 2.96, 9.58]}}]}